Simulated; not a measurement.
{"formula": "Rb3TcO3", "space_group": "Cmcm", "property": "refractive index and optical absorption", "method": {"name": "r²SCAN by independent particles, moved to HSE06's gap, without excitons, local fields, phonons or spin–orbit coupling", "program": "dft", "known_error": "We have no test on magnets, and in our tests on 54 other crystals with direct gaps over 1.2 eV, it missed the refractive index measured below the gap by 3% on average."}, "notes": ["In a magnet one shift for all transitions is crude, and those within an ion's own shell, which colour many such crystals, are missing.", "The onsets share the error of HSE06's gap. In our one test on a magnet of a 4d or 5d metal HSE06's gap was about 2 eV wider than the measured one, and in 44 magnetic insulators of 3d metals it missed by 0.7 eV on average.", "Coordinates of k are in the reciprocal axes of the conventional cell.", "The remaining notes are on the crystal's structure and ground state.", "r²SCAN can choose the wrong magnetic order, or give one to a crystal that really has none."], "caution": "The crystal's structure or ground state is in some doubt; see the notes after the results.", "structure": {"cell": {"a": 9.413, "b": 11.673, "c": 5.889}, "sites": [["Rb", "4c", 0, 0.1071, 0.25], ["Rb", "8g", 0.1995, 0.3879, 0.25], ["Tc", "4c", 0, 0.705, 0.25], ["O", "4c", 0, 0.8627, 0.25], ["O", "8g", 0.1714, 0.6307, 0.25]], "relaxed_in": "r²SCAN", "starting_structure": "a calculated one from the Alexandria database"}, "values": {"refractive_index_at_long_wavelengths": 1.83, "electronic_permittivity": 3.36, "refractive_index_at_589_nm": 1.9, "refractive_index_at_589_nm_by_polarisation": {"along a": 1.87, "along b": 1.85, "along c": 1.97}, "birefringence_at_long_wavelengths": 0.076, "birefringence_at_589_nm": 0.119, "abbe_number": 17, "onset_of_direct_absorption_at_1_per_μm_eV": 3.1, "onset_above_band_gap_eV": 0.03, "onset_of_direct_absorption_at_10_per_μm_eV": 3.99, "direct_absorption_at_589_nm_per_μm": 0, "efficiency_of_an_ideal_solar_cell_0.5_μm_thick_by_direct_absorption_percent": 2.6}, "ground_state": {"method": "r²SCAN", "program": "dft", "energy_above_hull_meV_per_atom": 0, "magnetic_order": "antiferromagnetic"}, "notes_on_the_results": {"notes": ["Every transition is moved up by 1.25 eV, which makes the least direct gap 3.09 eV, as in HSE06. That is also its band gap, to within 0.02 eV.", "The transition across r²SCAN's least direct gap, at the zone-boundary point k = (0.5, 0.5, 0), is forbidden or nearly so: its Kane energy 2|p|²/m is under 0.01 eV. The first transition at that point whose mean Kane energy is 1 eV or more lies 2.48 eV higher.", "Some polarisation reaches 1 per μm at 3.09 eV, and at 3.29 eV all of them do, a spread of 0.21 eV. By axis, it is first reached at 3.09 eV along a, 3.26 eV along b and 3.14 eV along c. In between, the strongest absorption falls back to 0.30 per μm, at 3.24 eV.", "Up to 10 eV, the mean ε₂, smoothed by 0.1 eV, has 6 peaks, of which the lowest in energy and the most prominent are 0.33 at 3.3 eV, 3.5 at 4.9 eV, 4.7 at 7.1 eV and 3.5 at 8.9 eV.", "Sunlight (AM1.5G) offers 1.5 mA/cm² above the band gap of 3.07 eV, of which a film 500 nm thick on a mirror, with no reflection at its front, absorbs 1.0. With only the radiative loss of a perfect absorber with that gap, a film's efficiency would be 2.6%.", "The remaining notes are on the crystal's structure and ground state.", "The crystal's relaxation began in space group P2_1/m with 14 atoms in the primitive cell, and ended within 0.03 Å of the higher symmetry of space group Cmcm.", "Without a U, the gap in r²SCAN of a compound with moments on an open d shell can be several times too narrow."]}, "run_times": {"this_property": ["HSE06 single point with band energies (14 atoms, 24 k-points, bands at 6 k-points, spin-polarised): 48 s on 16 vCPUs (Intel Xeon).", "r²SCAN single point with independent-particle optics (14 atoms, 120 k-points, 60-point k-mesh for the optics, 131 bands, k·p interpolation between the k-points, spin-polarised): 86 s on 16 vCPUs (Intel Xeon).", "r²SCAN single point with independent-particle optics (14 atoms, 120 k-points, 1 k-point for the optics, 34 empty bands, spin-polarised): 50 s on 16 vCPUs (Intel Xeon).", "Together these used 49 vCPU-minutes."]}}